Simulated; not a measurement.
{"subject": "A step of wet etching: the Ga–O bond of Ga(OH)₂(H₂O)–OSi(OH)₃, attacked in water by F⁻, with 3 further water molecules", "context": "The cluster is a free molecule that stands for one site of a silicate of Ga, with no lattice to hold it. A metal starts with at most four neighbours here, fewer than it has in many solids, and so may react far more easily than its film. Its levels include its uptake of water, which is taken to be fast, so they aren't like for like with a nonmetal's. It can take up only the case's own few waters, which it shares with any second metal, so it may still have too few. The etchant is met in ammonium fluoride and buffered HF. Clusters and etchants are crossed systematically, so this needn't be a workable etch, and one step's rate isn't a film's etch rate.", "cluster_smiles": "O[Si](O)(O)[O:2][Ga:1]([OH])([OH])<-[OH2]", "etchant_smiles": "[F-:3]", "numbered_atoms": "1 is the centre, 2 leaves it, and 3 or an atom like it attacks. Protons on N, O, S and halogens are free to move, so the names are of the starting forms.", "total_charge": -1, "method": {"search": "A learned potential (OrbMol-v2), with a correction for the solvent that we fitted to DFT, searched at random for the complexes, intermediates and saddles, with protons passing directly or by way of the other molecules. It kept only paths on which the named etchant breaks the named bond, though a water may bind the centre too, and which leave the cluster's other bonds whole. So an attack by another of the molecules, on another bond or on a capping group may be faster. It also left out structures with a further bridge to a metal, which can be much lower. Most of that search ran on a quicker network that we taught to copy the potential, which then refined the lowest. A second search tried more of the waters on each metal, and other ways of sharing them and their protons, at the minima and saddles of the likelier paths, and a third did so again at those that then seemed to decide the barrier. DFT converged those that seemed clearly lower, and ωB97M-V chose among them. B3LYP-D4 binds each of a metal's ligands about 10 kJ/mol more weakly than ωB97M-V. That, and its liking for H₃O⁺, were then allowed for in choosing those forms, the paths and the side wells. All structures are closed shells, so no path by way of radicals, or of the solid's own electrons and holes, was searched.", "structures_and_vibrations": "B3LYP-D4 in PySCF, in a C-PCM continuum of water with SMD's radii (but at least 2 Å for metals), then converged the lowest candidates, followed each saddle downhill to both its ends by relaxations in short steps, and gave the vibrations, by differences of its forces. Its basis is def2-SVP on H to F, and def2-TZVP on heavier atoms without the main groups' f functions, with diffuse functions on N, chalcogens and halogens. Every structure, vibration and energy here is from DFT or beyond. ", "energies": "Final energies are single points by PySCF, in the def2-TZVPD basis with density fitting, in SMD's continuum of water at 25 °C, with SMD18's radii for Br and I and at least 2 Å for each metal. Elements past Kr have def2's scalar-relativistic core potentials, and there is no other relativity, no spin–orbit coupling and no counterpoise correction. The second continuum is C-PCM, with 1.2 times the van der Waals radii (1.32 Å for H, and at least 2.4 Å for metals) and no surface tensions. The values in a vacuum are on the same structures. There most ions with two or more negative charges don't bind their last electrons, which only the basis holds in. CCSD(T) is a composite estimate of its basis limit in a vacuum, with ωB97M-V's solvation energy added: Hartree–Fock in quadruple zeta, MP2's correlation extrapolated from triple and quadruple zeta (both by PySCF), and Psi4's DLPNO-CCSD(T) less its local MP2 in triple zeta, with its normal cut-offs, but for a tight one on pairs and looser ones on triples. The bases are jun-cc-pV(n+d)Z for H, B to F and Al to Cl, cc-pwCVnZ for the d block, and aug-cc-pwCVnZ less its highest diffuse shell for the heavier p block, with core potentials from Cu on. The d block's outer cores and the heavier p block's d shells are correlated, and other cores are frozen. On 14 small reactions of ours, the local approximation was 0.014 eV (0.6% of their mean size) from canonical CCSD(T) on average, and at most 0.04 eV (3%), and bound every complex a little too weakly.", "charges_and_bond_orders": "Charges, Wiberg's bond orders (both in intrinsic atomic orbitals) and frontier levels are ωB97M-V's in SMD. Atoms are numbered by their lines in that point's own structure, and angles are in degrees.", "free_energies": "A free energy adds to each method's energy the zero-point and thermal terms of a rigid rotor and harmonic oscillator, with Grimme's free-rotor entropy for soft modes, at 1 mol/L. Each state is the lowest arrangement that was found for it, with no symmetry number or entropy of conformers, so values are for one bond. Changes of conformer and of hydrogen bonds, the moves of protons away from an intermediate's centre or within the reactants' and products' complexes, and a metal's uptake of water are all taken to be fast.", "barriers_and_rates": "The barrier is the largest rise in free energy along the path, from the separate reactants, their complex, or any intermediate that is reached before that rise's top. B3LYP-D4, with estimated thermal terms, judges which minima off the path are so reached. But where such a minimum seemed deep enough to raise the barrier, and its way in lay within about 30 kJ/mol of that top, ωB97M-V at 25 °C settles it for all methods. Every method's barrier is along the path that is lowest by ωB97M-V, which needn't be its own lowest. Rates are Eyring's, with no tunnelling or recrossing. The continuum is that of pure water at 25 °C at every temperature, which is a rough stand-in for a hot or concentrated bath, and its own entropy is counted in the energy. Bringing molecules together costs a gas's entropy here, so a barrier from the separate reactants probably grows too fast with temperature, by roughly 15 kJ/mol in 100 K, and these rates give no reliable activation energy."}, "known_errors": "These calculations missed their check against measurements, in every method. On 31 measured rates of molecules in water, ωB97M-V's barriers are 13 kJ/mol (17%) off on average, which is over a hundredfold in rate. It orders 49 of 53 clearly different pairs of molecules' rates rightly, but its differences are about as far off as the measured ones are large. Against 19 etch rates of Si, Ge and their compounds, each taken as one site's barrier, it's 27 kJ/mol (30%) off, and orders only 16 of 21 clear pairs rightly, so it doesn't predict selectivities. Its 22 activation energies are 30 kJ/mol (51%) too low on average. No molecule tested an oxidation, fluoride's attack on Si, or any bond of Si or Ge but Si–O, and nothing tested HfO₂, ZrO₂, a low-k film or any III–V compound but AlN. For metals, ωB97M-V's barriers are 15 kJ/mol (29%) too low on average for eight exchanges on dissolved Al and Ga. Against nine etch rates of metals' oxides they are 44 (54%) too low, and order only 8 of 14 clear pairs rightly. In our own tests, three new searches in place of the one, with an earlier and less thorough way of following them up, moved 102 barriers by 4 kJ/mol (6%) on average, 13 of them by over 10, and by at most 26. Converging and vibrating the structures again in a triple-zeta basis on every atom moved 21 smaller cases' barriers by 1.2 kJ/mol (1.4%) on average, and by at most 4. The forces leave out the grid's response. Adding it, on a finer grid, moved 34 structures' free energies by 0.3 kJ/mol on average (0.4% of a typical barrier), and by at most 3.", "separate_reactants": {"about": "The zero of every level is the cluster alone at 1 mol/L, and the etchant together with its waters at 1 mol/L, each in the continuum. Its metal has taken up no more water there, so the other levels include any that it then binds.", "cluster": {"centre": "Ga6", "centre's_charge": 1.41, "centre's_neighbours": [{"atoms": "Ga6–O5", "group": "O(Si), which leaves", "length_ang": 1.839, "bond_order": 0.61, "charge": -1.03, "hydrogen_bonds_accepted": 0}, {"atoms": "Ga6–O7", "group": "OH", "length_ang": 1.827, "bond_order": 0.72, "charge": -0.93, "hydrogen_bonds_accepted": 0, "angle_from_the_leaving_atom": 117}, {"atoms": "Ga6–O8", "group": "OH", "length_ang": 1.824, "bond_order": 0.72, "charge": -0.93, "hydrogen_bonds_accepted": 0, "angle_from_the_leaving_atom": 110}, {"atoms": "Ga6–O9", "group": "OH₂", "length_ang": 2.008, "bond_order": 0.38, "charge": -0.69, "hydrogen_bonds_accepted": 0, "angle_from_the_leaving_atom": 99}], "highest_filled_eV": -11.0, "lowest_empty_eV": 0.36}, "etchant_with_its_waters": {"molecules": "F⁻ + 3 H₂O", "highest_filled_eV": -11.043, "imaginary_modes_counted_as_real_per_cm": ["44i"]}}, "mechanism": "binding first: the metal takes a new group, beside its waters or in place of one, and the bond breaks afterwards", "lowest_path_found": [{"point": "the reactants' complex", "molecules": "GaSiH₇O₇ + F⁻ + 3 H₂O", "free_energy_at_25_C_kJ_per_mol": {"ωB97M-V": -15.0, "PBE0-D3(BJ)": -23.9, "r²SCAN-D4": -30.6, "LC-ωPBE-D3(BJ)": -12.3, "ωB97M-V in C-PCM": -27.9}, "energy_without_thermal_terms_by_ωB97M-V_kJ_per_mol": -99.0, "centre": "Ga6", "centre's_charge": 1.38, "centre's_neighbours": [{"atoms": "Ga6–O5", "group": "O(Si), which leaves", "length_ang": 1.838, "bond_order": 0.62, "charge": -1.02, "hydrogen_bonds_accepted": 0}, {"atoms": "Ga6–O7", "group": "OH₂", "length_ang": 1.943, "bond_order": 0.45, "charge": -0.74, "hydrogen_bonds_accepted": 0, "angle_from_the_leaving_atom": 106}, {"atoms": "Ga6–O8", "group": "OH", "length_ang": 1.836, "bond_order": 0.71, "charge": -0.94, "hydrogen_bonds_accepted": 0, "angle_from_the_leaving_atom": 113}, {"atoms": "Ga6–O9", "group": "OH", "length_ang": 1.845, "bond_order": 0.66, "charge": -0.9, "hydrogen_bonds_accepted": 1, "angle_from_the_leaving_atom": 109}], "imaginary_modes_counted_as_real_per_cm": ["21i"]}, {"point": "saddle 1", "what": "Between the two ends of its descents, Ga6–F10 forms.", "unstable_mode_per_cm": "88i", "that_mode_mostly_changes": ["Ga6–F10"], "free_energy_at_25_C_kJ_per_mol": {"ωB97M-V": 12.3, "PBE0-D3(BJ)": 9.2, "r²SCAN-D4": -1.4, "LC-ωPBE-D3(BJ)": 19.2, "ωB97M-V in C-PCM": 3.7}, "energy_without_thermal_terms_by_ωB97M-V_kJ_per_mol": -75.8, "centre": "Ga6", "centre's_charge": 1.33, "centre's_neighbours": [{"atoms": "Ga6–O5", "group": "O(Si), which leaves", "length_ang": 1.84, "bond_order": 0.62, "charge": -1.03, "hydrogen_bonds_accepted": 0}, {"atoms": "Ga6–O7", "group": "OH", "length_ang": 1.858, "bond_order": 0.62, "charge": -0.91, "hydrogen_bonds_accepted": 1, "angle_from_the_leaving_atom": 114}, {"atoms": "Ga6–O8", "group": "OH", "length_ang": 1.827, "bond_order": 0.74, "charge": -0.94, "hydrogen_bonds_accepted": 0, "angle_from_the_leaving_atom": 117}, {"atoms": "Ga6–O9", "group": "OH₂", "length_ang": 1.988, "bond_order": 0.41, "charge": -0.7, "hydrogen_bonds_accepted": 0, "angle_from_the_leaving_atom": 97}, {"atoms": "Ga6–F10", "group": "F", "length_ang": 2.744, "bond_order": 0.11, "charge": -0.68, "hydrogen_bonds_accepted": 3, "angle_from_the_leaving_atom": 86}]}, {"point": "intermediate 1", "what": "an intermediate with the bond whole, and a new group other than water on the metal", "molecules": "GaSiH₅O₆F⁻ + 4 H₂O", "free_energy_at_25_C_kJ_per_mol": {"ωB97M-V": -30.7, "PBE0-D3(BJ)": -35.0, "r²SCAN-D4": -40.5, "LC-ωPBE-D3(BJ)": -24.3, "ωB97M-V in C-PCM": -50.0}, "energy_without_thermal_terms_by_ωB97M-V_kJ_per_mol": -117.1, "centre": "Ga6", "centre's_charge": 1.4, "centre's_neighbours": [{"atoms": "Ga6–O5", "group": "O(Si), which leaves", "length_ang": 1.836, "bond_order": 0.62, "charge": -1.03, "hydrogen_bonds_accepted": 0}, {"atoms": "Ga6–O7", "group": "OH", "length_ang": 1.853, "bond_order": 0.65, "charge": -0.9, "hydrogen_bonds_accepted": 1, "angle_from_the_leaving_atom": 112}, {"atoms": "Ga6–O8", "group": "OH", "length_ang": 1.866, "bond_order": 0.6, "charge": -0.86, "hydrogen_bonds_accepted": 2, "angle_from_the_leaving_atom": 106}, {"atoms": "Ga6–F10", "group": "F", "length_ang": 1.832, "bond_order": 0.57, "charge": -0.65, "hydrogen_bonds_accepted": 0, "angle_from_the_leaving_atom": 107}]}, {"point": "saddle 2", "what": "Between the two ends of its descents, Ga6–O5 breaks, H20 moves from O13 to O5 and H25 moves from O8 to O13.", "unstable_mode_per_cm": "1051i", "that_mode_mostly_changes": ["O13–H25", "O13–H20", "O8–H25", "O5–H20"], "free_energy_at_25_C_kJ_per_mol": {"ωB97M-V": 23.5, "PBE0-D3(BJ)": 16.1, "r²SCAN-D4": -2.2, "LC-ωPBE-D3(BJ)": 27.9, "ωB97M-V in C-PCM": 3.7}, "energy_without_thermal_terms_by_ωB97M-V_kJ_per_mol": -47.6, "centre": "Ga6", "centre's_charge": 1.35, "centre's_neighbours": [{"atoms": "Ga6–O5", "group": "OH(Si), which leaves", "length_ang": 2.147, "bond_order": 0.31, "charge": -0.93, "hydrogen_bonds_accepted": 0}, {"atoms": "Ga6–O7", "group": "OH", "length_ang": 1.857, "bond_order": 0.68, "charge": -0.94, "hydrogen_bonds_accepted": 0, "angle_from_the_leaving_atom": 89}, {"atoms": "Ga6–O8", "group": "OH₂", "length_ang": 1.946, "bond_order": 0.47, "charge": -0.77, "hydrogen_bonds_accepted": 0, "angle_from_the_leaving_atom": 85}, {"atoms": "Ga6–O9", "group": "OH", "length_ang": 1.887, "bond_order": 0.56, "charge": -0.85, "hydrogen_bonds_accepted": 2, "angle_from_the_leaving_atom": 86}, {"atoms": "Ga6–F10", "group": "F", "length_ang": 1.895, "bond_order": 0.48, "charge": -0.69, "hydrogen_bonds_accepted": 0, "angle_from_the_leaving_atom": 176}], "other_changing_bonds": [{"atoms": "O5–H20", "length_ang": 1.156, "bond_order": 0.46}, {"atoms": "O8–H25", "length_ang": 1.156, "bond_order": 0.47}, {"atoms": "O13–H20", "length_ang": 1.269, "bond_order": 0.37}, {"atoms": "O13–H25", "length_ang": 1.269, "bond_order": 0.37}]}, {"point": "the products' complex", "molecules": "SiH₄O₄ + GaH₃O₃F⁻ + 3 H₂O", "free_energy_at_25_C_kJ_per_mol": {"ωB97M-V": -15.4, "PBE0-D3(BJ)": -23.0, "r²SCAN-D4": -28.1, "LC-ωPBE-D3(BJ)": -9.6, "ωB97M-V in C-PCM": -33.8}, "energy_without_thermal_terms_by_ωB97M-V_kJ_per_mol": -99.1, "centre": "Ga6", "centre's_charge": 1.42, "centre's_neighbours": [{"atoms": "Ga6–O5", "group": "OH(Si), which leaves", "length_ang": 4.562, "bond_order": 0, "charge": -0.96, "hydrogen_bonds_accepted": 0}, {"atoms": "Ga6–O7", "group": "OH", "length_ang": 1.856, "bond_order": 0.63, "charge": -0.89, "hydrogen_bonds_accepted": 1}, {"atoms": "Ga6–O8", "group": "OH", "length_ang": 1.851, "bond_order": 0.65, "charge": -0.9, "hydrogen_bonds_accepted": 1}, {"atoms": "Ga6–O9", "group": "OH", "length_ang": 1.866, "bond_order": 0.59, "charge": -0.85, "hydrogen_bonds_accepted": 2}, {"atoms": "Ga6–F10", "group": "F", "length_ang": 1.833, "bond_order": 0.57, "charge": -0.65, "hydrogen_bonds_accepted": 0}]}], "barrier": {"at_25_C_kJ_per_mol": {"ωB97M-V": 54.1, "PBE0-D3(BJ)": 51.1, "r²SCAN-D4": 38.3, "LC-ωPBE-D3(BJ)": 52.1, "ωB97M-V in C-PCM": 53.7}, "range_over_the_methods_kJ_per_mol": 15.8, "that_range_as_percent_of_ωB97M-V's_barrier": 29, "by_ωB97M-V_it_runs": "from intermediate 1 to saddle 2", "its_parts_by_ωB97M-V_kJ_per_mol": {"energy_in_a_vacuum": 77.1, "the_continuum": -7.6, "zero_point_energy": -19.4, "thermal_enthalpy": -3.4, "minus_T_times_entropy": 7.5}, "the_same_rise_by_the_structures'_B3LYP-D4_kJ_per_mol": 55.1}, "rates": [{"celsius": 25, "barrier_by_ωB97M-V_kJ_per_mol": 54.1, "log10_of_the_rate_per_second_with_1_mol_per_L_of_etchant": {"ωB97M-V": 3.3, "PBE0-D3(BJ)": 3.8, "r²SCAN-D4": 6.1, "LC-ωPBE-D3(BJ)": 3.7, "ωB97M-V in C-PCM": 3.4}}, {"celsius": 80, "barrier_by_ωB97M-V_kJ_per_mol": 55.4, "log10_of_the_rate_per_second_with_1_mol_per_L_of_etchant": {"ωB97M-V": 4.7, "PBE0-D3(BJ)": 5.1, "r²SCAN-D4": 7.0, "LC-ωPBE-D3(BJ)": 5.0, "ωB97M-V in C-PCM": 4.7}}], "another_path": {"mechanism": "binding first: the metal takes a new group, beside its waters or in place of one, and the bond breaks afterwards", "points": ["the reactants' complex", "saddle 1", "intermediate 1", {"point": "saddle 3", "what": "Between the two ends of its descents, H20 moves from O13 to O5 and H25 moves from O8 to O13.", "unstable_mode_per_cm": "123i", "that_mode_mostly_changes": ["O8–H25", "O5–H20"], "free_energy_at_25_C_kJ_per_mol": {"ωB97M-V": 24.6, "PBE0-D3(BJ)": 19.4, "r²SCAN-D4": 0.7, "LC-ωPBE-D3(BJ)": 31.5, "ωB97M-V in C-PCM": 3.6}, "energy_without_thermal_terms_by_ωB97M-V_kJ_per_mol": -59.5, "centre": "Ga6", "centre's_charge": 1.32, "centre's_neighbours": [{"atoms": "Ga6–O5", "group": "O(Si), which leaves", "length_ang": 2.03, "bond_order": 0.4, "charge": -1.0, "hydrogen_bonds_accepted": 1}, {"atoms": "Ga6–O7", "group": "OH", "length_ang": 1.886, "bond_order": 0.6, "charge": -0.9, "hydrogen_bonds_accepted": 1, "angle_from_the_leaving_atom": 90}, {"atoms": "Ga6–O8", "group": "OH", "length_ang": 1.923, "bond_order": 0.53, "charge": -0.86, "hydrogen_bonds_accepted": 1, "angle_from_the_leaving_atom": 87}, {"atoms": "Ga6–O9", "group": "OH", "length_ang": 1.908, "bond_order": 0.54, "charge": -0.85, "hydrogen_bonds_accepted": 2, "angle_from_the_leaving_atom": 89}, {"atoms": "Ga6–F10", "group": "F", "length_ang": 1.932, "bond_order": 0.46, "charge": -0.7, "hydrogen_bonds_accepted": 0, "angle_from_the_leaving_atom": 178}], "other_changing_bonds": [{"atoms": "O5–H20", "length_ang": 1.459, "bond_order": 0.22}, {"atoms": "O8–H25", "length_ang": 1.425, "bond_order": 0.26}, {"atoms": "O13–H20", "length_ang": 1.057, "bond_order": 0.61}, {"atoms": "O13–H25", "length_ang": 1.075, "bond_order": 0.58}]}, {"point": "intermediate 2", "what": "an intermediate with the bond whole, and a new group other than water on the metal", "molecules": "GaSiH₇O₇F⁻ + 3 H₂O", "free_energy_at_25_C_kJ_per_mol": {"ωB97M-V": -3.8, "PBE0-D3(BJ)": -3.7, "r²SCAN-D4": -17.3, "LC-ωPBE-D3(BJ)": 6.1, "ωB97M-V in C-PCM": -27.3}, "energy_without_thermal_terms_by_ωB97M-V_kJ_per_mol": -88.5, "centre": "Ga6", "centre's_charge": 1.34, "centre's_neighbours": [{"atoms": "Ga6–O5", "group": "OH(Si), which leaves", "length_ang": 2.283, "bond_order": 0.23, "charge": -0.86, "hydrogen_bonds_accepted": 0}, {"atoms": "Ga6–O7", "group": "OH", "length_ang": 1.874, "bond_order": 0.6, "charge": -0.89, "hydrogen_bonds_accepted": 1, "angle_from_the_leaving_atom": 83}, {"atoms": "Ga6–O8", "group": "OH", "length_ang": 1.87, "bond_order": 0.62, "charge": -0.91, "hydrogen_bonds_accepted": 1, "angle_from_the_leaving_atom": 82}, {"atoms": "Ga6–O9", "group": "OH", "length_ang": 1.886, "bond_order": 0.57, "charge": -0.85, "hydrogen_bonds_accepted": 2, "angle_from_the_leaving_atom": 84}, {"atoms": "Ga6–F10", "group": "F", "length_ang": 1.894, "bond_order": 0.49, "charge": -0.68, "hydrogen_bonds_accepted": 0, "angle_from_the_leaving_atom": 180}]}, {"point": "saddle 4", "what": "Between the two ends of its descents, Ga6–O5 breaks.", "unstable_mode_per_cm": "37i", "that_mode_mostly_changes": ["O5–Ga6"], "free_energy_at_25_C_kJ_per_mol": {"ωB97M-V": -3.3, "PBE0-D3(BJ)": -4.8, "r²SCAN-D4": -14.3, "LC-ωPBE-D3(BJ)": 4.5, "ωB97M-V in C-PCM": -22.8}, "energy_without_thermal_terms_by_ωB97M-V_kJ_per_mol": -82.6, "centre": "Ga6", "centre's_charge": 1.36, "centre's_neighbours": [{"atoms": "Ga6–O5", "group": "OH(Si), which leaves", "length_ang": 2.635, "bond_order": 0.13, "charge": -0.89, "hydrogen_bonds_accepted": 0}, {"atoms": "Ga6–O7", "group": "OH", "length_ang": 1.843, "bond_order": 0.68, "charge": -0.95, "hydrogen_bonds_accepted": 0, "angle_from_the_leaving_atom": 78}, {"atoms": "Ga6–O8", "group": "OH", "length_ang": 1.88, "bond_order": 0.57, "charge": -0.85, "hydrogen_bonds_accepted": 2, "angle_from_the_leaving_atom": 81}, {"atoms": "Ga6–O9", "group": "OH", "length_ang": 1.867, "bond_order": 0.61, "charge": -0.89, "hydrogen_bonds_accepted": 1, "angle_from_the_leaving_atom": 80}, {"atoms": "Ga6–F10", "group": "F", "length_ang": 1.868, "bond_order": 0.52, "charge": -0.67, "hydrogen_bonds_accepted": 0, "angle_from_the_leaving_atom": 178}]}, "the products' complex"], "barrier_at_25_C_kJ_per_mol": {"ωB97M-V": 55.2, "PBE0-D3(BJ)": 54.4, "r²SCAN-D4": 41.2, "LC-ωPBE-D3(BJ)": 55.8, "ωB97M-V in C-PCM": 53.6}}, "net_reaction": {"about": "That bond's reaction with the neutral reagent, between separate molecules in the continuum with no explicit water, each at 1 mol/L but for water, which is pure. Against eight measured equilibria, ωB97M-V's net reactions are 28 kJ/mol (109%) too favourable for the four in which HF replaces a borate's OH, and 6 (47%) off on average for the rest. Against the NBS tables (Wagman et al., J. Phys. Chem. Ref. Data 11, Suppl. 2, 1982), ωB97M-V in SMD hydrates a lone HF 14 kJ/mol (43%) too weakly, and a water 4 kJ/mol (16%) too strongly, which by itself makes the side with HF too high.", "smiles": "F + O[Si](O)(O)[O][Ga]([OH])([OH])<-[OH2] >> O[Si](O)(O)O + [OH][Ga]([OH])(<-[OH2])[F]", "free_energy_at_25_C_kJ_per_mol": {"ωB97M-V": -30.7, "PBE0-D3(BJ)": -27.7, "r²SCAN-D4": -30.7, "LC-ωPBE-D3(BJ)": -29.7, "CCSD(T)": -27.5, "ωB97M-V in C-PCM": -22.4}, "energy_without_thermal_terms_by_ωB97M-V_kJ_per_mol": -13.9}, "other_saddles_or_held_points": {"about": "These are the structures' own B3LYP-D4 energies, with no thermal terms, above the reactants' complex. None is on the paths above.", "list": [{"between": ["the reactants' complex", "intermediate 2"], "is_a_saddle": true, "energy_kJ_per_mol": 63.4, "changing_bonds_ang": ["Ga–F 2.55"]}]}, "starts_in_the_search": 10716, "series": ["M(OH)₂(H₂O)–OSi(OH)₃, in which what changes is the element M", "Ga(OH)₂(H₂O)–OSi(OH)₃ with each etchant"], "structures_ang": {"the separate cluster": ["O 2.175 2.097 0.348", "Si 1.292 0.785 0.771", "O 1.664 0.654 2.360", "O 1.770 -0.565 -0.073", "O -0.274 0.920 0.463", "Ga -1.566 0.011 -0.479", "O -2.852 -0.854 0.489", "O -2.176 1.030 -1.864", "O -0.407 -1.412 -1.295", "H 2.099 2.431 -0.558", "H 1.258 -0.062 2.871", "H 2.695 -0.855 -0.067", "H -2.488 -1.242 1.300", "H -3.017 0.698 -2.213", "H 0.519 -1.312 -0.933", "H -0.692 -2.325 -1.120"], "the reactants' complex": ["O -0.033 2.098 -0.202", "Si -0.842 1.168 -1.301", "O -2.287 0.723 -0.670", "O -1.110 2.094 -2.637", "O 0.045 -0.077 -1.796", "Ga 0.802 -1.591 -1.080", "O 1.481 -1.082 0.669", "O 2.225 -2.217 -2.056", "O -0.516 -2.855 -0.820", "F -0.198 -0.794 2.444", "O -2.197 -1.482 0.852", "O 2.537 1.330 0.365", "O -0.656 1.756 2.359", "H -0.317 2.017 0.755", "H -2.299 -0.091 -0.089", "H -1.541 2.951 -2.509", "H 1.970 -0.207 0.607", "H 2.854 -1.508 -2.257", "H 0.772 -0.974 1.422", "H -0.171 -3.695 -0.482", "H -1.691 -2.084 0.252", "H -1.520 -1.232 1.531", "H 3.122 1.375 -0.407", "H 1.677 1.714 0.065", "H -1.599 1.890 2.538", "H -0.508 0.772 2.448"], "saddle 1": ["O 3.014 -1.517 1.270", "Si 1.503 -1.341 0.631", "O 0.486 -2.086 1.691", "O 1.567 -2.115 -0.808", "O 1.104 0.212 0.433", "Ga -0.153 1.130 -0.550", "O -1.703 0.166 -0.891", "O 0.461 2.409 -1.702", "O -0.782 2.336 0.900", "F 0.245 -0.769 -2.490", "O -1.695 0.965 2.893", "O 1.590 0.916 -3.878", "O -2.084 -1.211 1.336", "H 3.124 -1.306 2.209", "H -0.470 -1.853 1.607", "H 1.064 -1.634 -1.540", "H -1.417 -0.428 -1.613", "H 0.895 2.008 -2.483", "H -1.455 2.986 0.638", "H -1.144 1.839 1.714", "H -1.888 0.106 2.435", "H -0.991 0.766 3.529", "H 1.108 0.194 -3.379", "H 2.531 0.748 -3.720", "H -2.035 -0.749 0.445", "H -2.874 -1.772 1.325"], "intermediate 1": ["O -0.766 -2.659 0.286", "Si -1.156 -1.119 -0.123", "O -1.309 -0.173 1.228", "O -2.642 -1.201 -0.805", "O -0.067 -0.490 -1.135", "Ga 1.436 0.557 -1.018", "O 1.033 2.351 -0.785", "O 2.434 -0.130 0.400", "O -1.535 2.442 0.190", "F 2.372 0.350 -2.579", "O 1.936 -2.797 0.678", "O 0.966 0.076 2.658", "O -3.340 1.339 -1.567", "H 0.205 -2.805 0.428", "H -0.506 -0.094 1.811", "H -2.986 -0.331 -1.132", "H 1.155 2.854 -1.605", "H 3.335 0.223 0.448", "H -0.626 2.492 -0.202", "H -1.512 1.602 0.697", "H 2.212 -1.852 0.554", "H 2.384 -3.286 -0.029", "H 1.143 -0.705 3.203", "H 1.594 0.005 1.891", "H -2.688 1.838 -1.011", "H -3.073 1.512 -2.483"], "saddle 2": ["O 1.851 -2.791 -1.038", "Si 0.927 -1.437 -1.179", "O 1.843 -0.465 -2.119", "O -0.508 -1.859 -1.845", "O 0.607 -0.704 0.247", "Ga -1.231 -0.564 1.349", "O -0.812 -2.166 2.188", "O -0.516 1.131 1.983", "O -2.082 -0.396 -0.327", "F -2.816 -0.315 2.356", "O -1.378 1.921 -1.536", "O 1.367 2.122 -1.518", "O 1.715 1.250 1.107", "H 1.425 -3.586 -0.686", "H 1.702 0.514 -1.997", "H -1.266 -1.376 -1.410", "H 0.051 -2.476 1.878", "H -0.666 1.291 2.927", "H -3.044 -0.456 -0.231", "H 1.271 0.166 0.618", "H -1.792 2.634 -1.028", "H -1.657 1.084 -1.076", "H 0.377 2.106 -1.517", "H 1.608 2.007 -0.573", "H 0.591 1.294 1.695", "H 2.433 1.072 1.731"], "the products' complex": ["O 1.496 -1.272 -3.206", "Si 0.512 -0.683 -2.033", "O -1.014 -1.161 -2.352", "O 1.004 -1.265 -0.577", "O 0.720 0.931 -2.121", "Ga -2.257 -0.166 1.157", "O -2.812 -0.945 -0.433", "O -2.250 1.676 0.973", "O -0.554 -0.834 1.527", "F -3.361 -0.660 2.536", "O 1.453 0.973 2.117", "O 3.362 -0.421 0.574", "O 0.219 2.375 0.048", "H 1.422 -2.212 -3.427", "H -1.709 -1.075 -1.632", "H 0.400 -1.142 0.216", "H -3.613 -0.524 -0.783", "H -2.346 2.127 1.825", "H -0.584 -1.624 2.089", "H 0.527 1.481 -1.305", "H 2.216 0.550 1.666", "H 0.726 0.314 2.011", "H 3.814 0.168 -0.048", "H 2.582 -0.764 0.076", "H -0.711 2.179 0.335", "H 0.760 1.974 0.769"], "saddle 3": ["O 1.709 -1.795 -1.406", "Si 0.560 -0.778 -1.989", "O 1.320 -0.165 -3.323", "O -0.789 -1.606 -2.439", "O 0.130 0.366 -0.936", "Ga -1.459 0.523 0.319", "O -2.543 -0.326 -0.971", "O -1.159 2.422 0.294", "O -0.474 -0.424 1.651", "F -2.949 0.735 1.530", "O 1.726 0.986 2.266", "O 0.960 -2.586 1.071", "O 1.279 2.313 0.050", "H 1.500 -2.158 -0.506", "H 0.806 0.437 -3.880", "H -1.593 -1.253 -1.958", "H -3.391 -0.587 -0.586", "H -1.614 2.849 1.034", "H -1.029 -0.532 2.436", "H 0.999 1.452 -0.494", "H 2.487 0.386 2.231", "H 0.926 0.411 2.089", "H 0.377 -1.809 1.312", "H 0.364 -3.349 1.030", "H 0.257 2.578 0.253", "H 1.598 1.910 0.922"], "intermediate 2": ["O 1.803 -1.685 -1.344", "Si 0.626 -0.765 -1.990", "O 1.334 -0.167 -3.343", "O -0.742 -1.589 -2.304", "O 0.148 0.440 -0.967", "Ga -1.633 0.600 0.452", "O -2.519 -0.305 -0.929", "O -1.272 2.427 0.280", "O -0.548 -0.398 1.628", "F -3.111 0.740 1.629", "O 1.801 0.786 2.272", "O 0.957 -2.529 1.048", "O 1.425 2.485 0.116", "H 1.569 -2.075 -0.456", "H 0.791 0.369 -3.940", "H -1.542 -1.201 -1.823", "H -3.345 -0.695 -0.608", "H -1.817 2.926 0.906", "H -1.039 -0.558 2.448", "H 0.789 1.156 -0.687", "H 2.487 0.122 2.112", "H 0.945 0.326 2.056", "H 0.343 -1.774 1.273", "H 0.388 -3.308 0.970", "H 0.469 2.691 0.282", "H 1.694 1.979 0.918"], "saddle 4": ["O 2.308 2.749 -0.989", "Si 1.472 1.344 -1.170", "O 2.582 0.145 -1.140", "O 0.653 1.479 -2.568", "O 0.333 1.102 -0.014", "Ga -2.053 0.038 -0.360", "O -2.350 1.208 1.033", "O -1.085 -1.531 0.006", "O -1.790 0.771 -2.058", "F -3.763 -0.693 -0.532", "O -0.286 -1.727 2.567", "O 1.372 -2.222 -0.820", "O 1.117 0.579 2.468", "H 3.076 2.748 -0.400", "H 2.202 -0.772 -1.041", "H -0.315 1.203 -2.482", "H -1.549 1.725 1.198", "H -1.656 -2.298 -0.158", "H -2.265 0.262 -2.732", "H 0.637 0.928 0.922", "H -1.073 -1.683 3.131", "H -0.632 -1.671 1.634", "H 1.268 -2.688 -1.663", "H 0.446 -1.967 -0.548", "H 0.754 1.224 3.094", "H 0.599 -0.255 2.622"]}, "run_times": ["search by a learned potential (OrbMol-v2) plus a model of solvation (26 atoms): 979 s on 32 vCPUs (Intel Xeon).", "convergence of saddles, with the descents to their ends, by B3LYP-D4 in C-PCM water, in PySCF, 7 runs (26 atoms): 375 to 891 s each on 8 vCPUs (AMD EPYC, Intel Xeon).", "relaxation of the lowest candidates by B3LYP-D4 in C-PCM water, in PySCF, 6 runs (16 to 26 atoms): 218 to 549 s each on 8 vCPUs (AMD EPYC, Intel Xeon).", "search by a learned potential (OrbMol-v2) plus a model of solvation, 5 runs (10 to 26 atoms): 97 to 1,406 s each on 16 vCPUs (AMD EPYC, Intel Xeon).", "vibrations by B3LYP-D4 in C-PCM water, in PySCF, 10 runs (26 atoms): 502 to 927 s each on 32 vCPUs (AMD EPYC, Intel Xeon).", "def2-TZVPD single points in PySCF, in four functionals in SMD water, and in ωB97M-V also in C-PCM and a vacuum, 12 runs (26 atoms): 555 to 826 s each on 8 vCPUs (AMD EPYC, Intel Xeon).", "vibrations by B3LYP-D4 in C-PCM water, in PySCF (16 atoms): 233 s on 16 vCPUs (AMD EPYC).", "relaxation of the lowest candidates by B3LYP-D4 in C-PCM water, in PySCF, 4 runs (2 to 10 atoms): 12 to 149 s each on 4 vCPUs (AMD EPYC, Intel Xeon).", "vibrations by B3LYP-D4 in C-PCM water, in PySCF, 4 runs (2 to 10 atoms): 7 to 129 s each on 4 vCPUs (AMD EPYC, Intel Xeon).", "search by a learned potential (OrbMol-v2) plus a model of solvation, 3 runs (2 to 9 atoms): 11 to 208 s each on 4 vCPUs (AMD EPYC).", "def2-TZVPD single points in PySCF, in four functionals in SMD water, and in ωB97M-V also in C-PCM and a vacuum, 5 runs (2 to 16 atoms): 11 to 348 s each on 4 vCPUs (AMD EPYC, Intel Xeon)."]}